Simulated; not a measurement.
{"formula": "Cs2HgSn3S8", "space_group": "P2_12_12_1", "property": "the band gap in LAK, TASK, mTASK or HLE17, semilocal stand-ins for a hybrid", "method": {"name": "a meta-GGA made for gaps, starting from the crystal as relaxed in r²SCAN+rVV10", "program": "VASP 6.6.1", "settings": {"functional": "HLE17"}, "run_in": "HLE17", "in_general": "Each meta-GGA is self-consistent on the ground state's structure and magnetic order, without spin–orbit coupling. Against measured gaps, our mean signed errors for s–p semiconductors and for insulators over 4.5 eV were: TASK +0.1 and −0.5 eV, mTASK +0.4 and +0.5, LAK −0.2 and −2.4, HLE17 −0.3 and −1.7, and r²SCAN −0.6 and −2.5. All were low for oxides with empty d shells, and TASK averaged −0.7 in oxides and fluorides. VASP gives the levels, and our own scripts find the band edges. Any check in GPAW calls Libxc through a wrapper of our own for LAK and HLE17, and makes some of its PAW files afresh.", "caveats": ["HLE17's authors scaled its exchange and correlation empirically, partly to match semiconductors' measured band gaps, and this crystal may have been among those used."]}, "structure": {"cell": {"a": 7.676, "b": 12.216, "c": 17.966}, "sites": [["Cs", "4a", 0.2353, 0.1836, 0.1594], ["Cs", "4a", 0.2468, 0.1297, 0.5515], ["Hg", "4a", 0.0262, 0.9956, 0.3488], ["Sn", "4a", 0.0147, 0.4787, 0.653], ["Sn", "4a", 0.2318, 0.4242, 0.9845], ["Sn", "4a", 0.2364, 0.4487, 0.322], ["S", "4a", 0.0059, 0.1013, 0.7385], ["S", "4a", 0.0018, 0.614, 0.5518], ["S", "4a", 0.0246, 0.8815, 0.2283], ["S", "4a", 0.0334, 0.8687, 0.4617], ["S", "4a", 0.2305, 0.8625, 0.8528], ["S", "4a", 0.2316, 0.6282, 0.1594], ["S", "4a", 0.2365, 0.6178, 0.9506], ["S", "4a", 0.2421, 0.6422, 0.3575]], "relaxed_in": "r²SCAN+rVV10", "starting_structure": "a measured one from the Crystallography Open Database"}, "values": {"band_gap_in_HLE17_in_eV": 2.06, "excess_of_the_least_direct_gap_over_the_band_gap_in_HLE17_in_eV": 0}, "notes_on_the_results": {"notes": ["Band gap in HLE17, by VASP, on the structure that r²SCAN+rVV10 gave: 2.06 eV, direct, at Γ.", "Band gap in r²SCAN+rVV10 itself, by our DFT code in the ground state: 1.99 eV, direct, at Γ."]}, "run_times": {"this_calculation": ["VASP, HLE17 ground state and band-edge search (56 atoms, 8 k-points): 1.9 h on 16 vCPUs (AMD EPYC)."]}}